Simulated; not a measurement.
{"title": "HF breaking the Si–C back bond of (*C)₃SiH, on 4H-SiC(0001), with one H on each top Si atom", "sort": "cleavage of a back bond", "process": "chemical etching, by neutral molecules or atoms in a vacuum, with no ions, light or solvent", "equation": "(*C)₃SiH + HF(g) → (*C)₂SiHF + *CH", "notation": "A star marks an atom that is bound to the rest of the solid, a dot a dangling bond, and (g) one molecule or atom in the gas.", "surface": "4H-SiC(0001), with one H on each top Si atom.", "molecules": ["HF, hydrogen fluoride"], "series": [{"series": "A molecule breaks one of a surface atom's bonds (the proton's relay: none; the surface: 4H-SiC(0001), with one H on each top Si atom; the site: 1; the bond: to *C (a back bond); the atom's end groups: H; the atom's bonds to the solid: 3)", "what_changes": "the etchant", "here": "HF"}, {"series": "A molecule breaks one of a surface atom's bonds (the etchant: HF; the proton's relay: none; the surface: 4H-SiC(0001), with one H on each top Si atom; the site: 1; the bond: to *C (a back bond); the atom's bonds to the solid: 3)", "what_changes": "the atom's end groups", "here": "H"}, {"series": "A molecule breaks one of a surface atom's bonds (the etchant: HF; the proton's relay: none; the atom's end groups: H; the atom's bonds to the solid: 3; the kind of bond: one to the solid)", "what_changes": "the surface and its site, and where an atom has unlike bonds the one that breaks", "here": "4H-SiC(0001), with one H on each top Si atom; site 1; (*C)₃SiH; bond to *C (a back bond)"}], "method": {"slab": "The slab was cut from the bulk crystal, with 4 bilayers and an H-capped back. The lowest bilayer and its H are held. For this record DFT relaxed all but the 36 held atoms of the slab's 120 (Si₄₈C₄₈H₂₄), in a periodic cell of 10.65 by 10.65 Å at 120° (0.98 nm²) that is 27.5 Å high. The cell's sides and the held atoms' places were set beforehand, with our DFT code, another plane-wave PAW code.", "dft": "Plane-wave PAW DFT in VASP 6.6.1, with a cutoff of 500 eV, the Γ point alone, Gaussian smearing of 0.01 eV and a dipole correction. Each gas is one molecule in a box, at the same cutoff. The PAW datasets are VASP's C_GW_new, F_GW_new, H_GW and Si, whose projectors are applied in real space on slabs. Structures were converged on r²SCAN+rVV10's own forces, to 0.03 eV/Å unless a doubt says otherwise, by our optimiser, in which a learned potential only chooses the next point. Each energy is then a single point from a fresh start, with its total moment held at a whole number. Where a closed shell on a slab had orbitals that polarise easily, or a narrow gap, a start with opposed moments was tried too, and a triplet if that won, if the gap was narrow or, in r²SCAN+rVV10, if one atom had filled and empty levels close together. A molecule with a small gap was tried at other total moments. Other methods began from r²SCAN+rVV10's moments, and on a slab kept an open shell's total. The lowest state is given, and that search can miss a lower one. The values in HSE06-D3(BJ), rev-vdW-DF2 and RPBE are such single points on r²SCAN+rVV10's structures, and not those methods' own minima or saddles. RPBE has no dispersion term, so can put a state that dispersion binds, as it does a large adsorbed molecule, far too high. Short launches in RPBE start each run, seed its spins, and print the charges of r²SCAN+rVV10's orbitals, which they then hold still. Their energies and forces, of which VASP can warn, aren't used. HSE06's exact exchange is on VASP's coarser grid (PRECFOCK = Fast), which by an estimate puts about 1% of such cases off by 0.02 to 0.05 eV, or over 10% of a small value.", "search": "Paths were searched with the potential PET-MAD (PET-MAD-S 1.6, learned from r²SCAN without spin), with D3(BJ) added. From 3 choices of reacting atoms it relaxed 96 poses with the bonds half made, tried to climb from 2 of them to saddles, and drove the bonds from 10 other starts, and found 12 paths, repeats included. 2 of the lowest paths were then tried in DFT. The record gives one that runs downhill from the gas if there is one, and otherwise the lowest, preferring those without side reactions. Each saddle has a negative curvature in DFT, and was followed down on both sides. A lower path, or another reaction altogether, may exist. Any barrier between the gas and the path's start wasn't searched for in DFT. Beside those counts, a second search from 22 new starts, with another learned potential, offered DFT one further path. The lowest product was also sought by a second search, from new starts.", "clusters": "A value “on a cluster” is the slab's in HSE06-D3(BJ), plus the named method's less HSE06-D3(BJ)'s on C6H25FSi6, which is cut from each structure around the reacting atoms, with H on its 19 cut bonds. A gas is its own cluster. Those runs are PySCF's, all-electron and scalar-relativistic (X2C), with density fitting and no counterpoise correction. The functionals are in x2c-TZVPPall with added diffuse functions, and the VV10 and rVV10 terms are evaluated on densities that were converged without them. Whatever the cluster leaves out, such as most of a molecule's binding by dispersion, stays the hybrid's. As a test of the cut, the change from r²SCAN+rVV10 to HSE06-D3(BJ) in the barrier differs by 0.02 eV between cluster and slab, or 1% of that value. In six steps of deposition, ωB97M-V's values on a cluster lay a mean 0.07 eV (6%) from its values on the whole slab in our DFT code, mostly binding more, and 0.19 eV (25%) for one adsorption.", "zero_point_terms": "They are harmonic, from the vibrations of 12 atoms at and around the reacting bonds, with all the others held. DFT's are from central differences of 0.03 Å, which soften the turning of an X–H, so that a free H₂'s or HF's reads up to about 200i cm⁻¹. "}, "known_errors": ["Where 17 saddles from the same search were set against experiments, mostly for small molecules on silicon and metals, r²SCAN+rVV10's energy from the gas was off by 0.38 eV on average (70% of their mean size), and too low in 16. Against seven measured activation energies of eliminations from silanes, halodisilanes and germanes in the gas, r²SCAN+rVV10 with zero-point terms was off by 0.18 eV on average (8%), and missed our mark on the changes between like reactions (0.28 eV off, or about 100% of their mean size). On those molecules ωB97M-V (7%) and CCSD(T) (5%) met our marks. The highest step of one atom's removal didn't predict the measured activation energies of eight whole etches of Si and SiO₂, and missed our mark. Three of those, all by halogens or their atoms, had a stage for which no path to a stable product was found, and the other five were off by 0.8 eV on average (about 80%). These checks, and any counts of repeated searches, are from calculations in our DFT code, another code. The quickest 26 of 28 steps that were searched afresh in both codes had the same sort of outcome, though in one a search found only a part of the path. Their r²SCAN+rVV10 barriers and other energies differed by a mean 0.018 eV (under 2%), and by at most 0.05 eV but for two reaction energies (0.13 and 0.28 eV), whose searches probably found different products. The other 2 weren't compared.", "In a random 44 steps with a whole barrier, a harder search from another seed moved that by a mean 0.04 eV (3%), and lowered no highest saddle by over 0.05 eV, but in two it found only a barrier 0.3 or 0.5 eV (5 or 48%) higher. Of eight with a partial or stray path, it lowered one by 1.05 eV (75% of those barriers' mean). Of 11 with no barrier, it gave a saddle in one. ", "Energies are electronic ones, extrapolated to no smearing, with no zero-point, thermal or entropy terms and no spin–orbit coupling. They hold for this slab and coverage, and the slab's size wasn't varied for this case."], "reacting_bonds": {"mechanism_searched": "The reacting Si atom gains F, and the C atom from which it parts gains H.", "site_and_mechanism": "directly", "bonds_to_form": ["Si85–F121", "C73–H122"], "bonds_to_break": ["F121–H122", "Si85–C73"]}, "outcome": "One saddle was found on the path.", "values": [{"quantity": "barrier", "definition": "The energy of the saddle less that of the path's start.", "eV": {"r²SCAN+rVV10": 2.25, "HSE06-D3(BJ)": 2.34, "rev-vdW-DF2": 2.23, "RPBE": 2.56, "ωB97M-V on a cluster": 2.4}, "agreement": "The slab's 3 methods with dispersion span 0.11 eV, or 5% of r²SCAN+rVV10's value.", "zero_point_term_to_add_eV": {"r²SCAN+rVV10": -0.03}}, {"quantity": "saddle's energy from the gas", "definition": "The energy of the saddle less that of the reactants apart. It's negative where the saddle lies below the gas's level.", "eV": {"r²SCAN+rVV10": 2.15, "HSE06-D3(BJ)": 2.23, "rev-vdW-DF2": 2.15, "RPBE": 2.57, "ωB97M-V on a cluster": 2.3}, "agreement": "The slab's 3 methods with dispersion agree on the sign, and span 0.08 eV, or 4% of r²SCAN+rVV10's value. RPBE, without dispersion, has the same sign as r²SCAN+rVV10.", "zero_point_term_to_add_eV": {"r²SCAN+rVV10": -0.02}}, {"quantity": "reverse barrier", "definition": "The energy of the saddle less that of the path's end.", "eV": {"r²SCAN+rVV10": 1.65, "HSE06-D3(BJ)": 1.62, "rev-vdW-DF2": 1.51, "RPBE": 1.51, "ωB97M-V on a cluster": 1.75}, "agreement": "The slab's 3 methods with dispersion span 0.14 eV, or 8% of r²SCAN+rVV10's value.", "zero_point_term_to_add_eV": {"r²SCAN+rVV10": -0.15}}, {"quantity": "adsorption energy", "definition": "The energy of the path's start less that of the reactants apart. It's negative where the gas binds, before it reacts. Only places near the reacting sites were searched.", "eV": {"r²SCAN+rVV10": -0.1, "HSE06-D3(BJ)": -0.11, "rev-vdW-DF2": -0.09, "RPBE": 0.0, "ωB97M-V on a cluster": -0.09}, "agreement": "The slab's 3 methods with dispersion agree on the sign, and span 0.02 eV.", "zero_point_term_to_add_eV": {"r²SCAN+rVV10": 0.01}}, {"quantity": "reaction energy", "definition": "The energy of the path's end less that of the reactants apart. It's negative where the step releases energy. The product is the minimum in which this path ends, and may not be the lowest.", "eV": {"r²SCAN+rVV10": 0.49, "HSE06-D3(BJ)": 0.61, "rev-vdW-DF2": 0.63, "RPBE": 1.06, "ωB97M-V on a cluster": 0.55}, "agreement": "The slab's 3 methods with dispersion agree on the sign, and span 0.14 eV, or 29% of r²SCAN+rVV10's value. RPBE, without dispersion, has the same sign as r²SCAN+rVV10.", "zero_point_term_to_add_eV": {"r²SCAN+rVV10": 0.13}}], "rate_constants": {"about": "log₁₀ of rates in s⁻¹ over one saddle at one site, by harmonic transition-state theory. Each takes its method's energies, and r²SCAN+rVV10's quantum vibrations of the atoms that the zero-point terms cover, with those under 50 cm⁻¹ raised to that. The spread is that of the methods with dispersion. It isn't the whole error, since tunnelling, other paths, anharmonic motion and the other atoms' entropy are left out. None is given where a barrier is too low for the theory, or from a molecule that the method binds by under 3kT. They haven't been checked against measurements, and aren't rates of growth or etching.", "tables": [{"of": "From the gas over the saddle. It's for a free site and an ideal gas at 1 Torr, and holds while adsorbed molecules mostly desorb again. None is given where they would mostly fill the site.", "rates": [{"celsius": 25, "log10_per_second": {"r²SCAN+rVV10": -32.9, "HSE06-D3(BJ)": -34.4, "rev-vdW-DF2": -32.9, "RPBE": -40.0, "ωB97M-V on a cluster": -35.6}, "spread_in_decades": 2.7}, {"celsius": 250, "log10_per_second": {"r²SCAN+rVV10": -17.6, "HSE06-D3(BJ)": -18.5, "rev-vdW-DF2": -17.6, "RPBE": -21.7, "ωB97M-V on a cluster": -19.1}, "spread_in_decades": 1.5}, {"celsius": 600, "log10_per_second": {"r²SCAN+rVV10": -9.4, "HSE06-D3(BJ)": -9.9, "rev-vdW-DF2": -9.4, "RPBE": -11.8, "ωB97M-V on a cluster": -10.3}, "spread_in_decades": 0.9}]}, {"of": "From the path's start over the saddle. The molecule can desorb instead, so this doesn't rank gases by how readily they react.", "rates": [{"celsius": 25, "log10_per_second": {"r²SCAN+rVV10": -27.0, "HSE06-D3(BJ)": -28.6, "rev-vdW-DF2": -26.8, "RPBE": null, "ωB97M-V on a cluster": -29.6}, "spread_in_decades": 2.8}]}, {"of": "Backwards from the path's end over the saddle.", "rates": [{"celsius": 25, "log10_per_second": {"r²SCAN+rVV10": -12.6, "HSE06-D3(BJ)": -12.1, "rev-vdW-DF2": -10.2, "RPBE": -10.2, "ωB97M-V on a cluster": -14.2}, "spread_in_decades": 4.0}, {"celsius": 250, "log10_per_second": {"r²SCAN+rVV10": -1.5, "HSE06-D3(BJ)": -1.2, "rev-vdW-DF2": -0.1, "RPBE": -0.1, "ωB97M-V on a cluster": -2.4}, "spread_in_decades": 2.3}, {"celsius": 600, "log10_per_second": {"r²SCAN+rVV10": 4.4, "HSE06-D3(BJ)": 4.6, "rev-vdW-DF2": 5.3, "RPBE": 5.3, "ωB97M-V on a cluster": 3.9}, "spread_in_decades": 1.4}]}]}, "notes": ["A separate search over sites and conformers found no product of this equation alone that lies more than 0.05 eV below this path's."], "states": {"about": "All of these are r²SCAN+rVV10's, unless a key names another method. An atom's number is its place in the cell, and a bonded neighbour is any atom within about 1.3 times the sum of the covalent radii, which at a saddle can be a mere contact. Energies count from the surface before the step, with any arriving gas far away. An imaginary wavenumber is from DFT's curvature along a direction that the optimiser's model gave, so its size is roughly a lower limit. Stiff vibrations are the harmonic ones above 1300 cm⁻¹, of the atoms around the reacting bonds alone. A slab's gap and edges are those of the whole thin slab at its k-points, surface states and underside included, so they aren't the material's own. Where a molecule has no bound empty level, its LUMO is a state of its box. The dipole is the whole cell's, and is positive where its positive end is on top. Bader's charges are from VASP's smooth valence density, in basins that critic2 found, and in tests lay up to 0.23 e from those of our DFT code (about 6% of Si's, and 10% of H's). ", "in_order": [{"state": "the surface before the step", "is": "a minimum", "lengths_Å": {"Si85–C73": 1.88}, "stiff_vibrations_per_cm": [2173, 2173, 2183], "bonded_neighbours_Å": {"C73": "Si88 1.88, Si85 1.88, Si89 1.88, Si61 1.89", "Si85": "H109 1.49, C82 1.88, C83 1.88, C73 1.88"}, "bader_charges_e": {"C73": -2.76, "Si85": 2.73}, "gap_eV": {"r²SCAN+rVV10": 2.84, "HSE06-D3(BJ)": 3.44}, "band_edges_from_the_vacuum_eV": {"r²SCAN+rVV10": {"highest_filled": -6.13, "lowest_empty": -3.29}, "HSE06-D3(BJ)": {"highest_filled": -6.51, "lowest_empty": -3.07}}, "dipole_e_Å": -1.04}, {"state": "the arriving gas", "is": "a molecule of HF", "lengths_Å": {"F121–H122": 0.92}, "stiff_vibrations_per_cm": [4055], "bonded_neighbours_Å": {"F121": "H122 0.92", "H122": "F121 0.92"}, "bader_charges_e": {"F121": -0.77, "H122": 0.77}, "homo_lumo_gap_eV": {"r²SCAN+rVV10": 9.72, "HSE06-D3(BJ)": 10.73}}, {"state": "the path's start", "is": "a minimum", "energy_eV": -0.1, "lengths_Å": {"Si85–F121": 4.31, "C73–H122": 3.67, "F121–H122": 0.92, "Si85–C73": 1.88}, "stiff_vibrations_per_cm": [2144, 2153, 2178, 3985], "bonded_neighbours_Å": {"C73": "Si88 1.88, Si89 1.88, Si85 1.88, Si61 1.89", "Si85": "H109 1.49, C83 1.88, C82 1.88, C73 1.88", "F121": "H122 0.92", "H122": "F121 0.92"}, "bader_charges_e": {"C73": -2.76, "Si85": 2.72, "F121": -0.78, "H122": 0.76, "sum over the atoms from the gas": -0.02}, "gap_eV": {"r²SCAN+rVV10": 2.84, "HSE06-D3(BJ)": 3.44}, "dipole_e_Å": -1.38}, {"state": "the saddle", "is": "a saddle", "energy_eV": 2.15, "lengths_Å": {"Si85–F121": 1.9, "C73–H122": 1.4, "F121–H122": 1.13, "Si85–C73": 2.18}, "angles_deg": {"H122–F121–Si85": 75, "C73–Si85–F121": 73, "F121–H122–C73": 151, "Si85–C73–H122": 61}, "imaginary_wavenumber_per_cm": 827, "stiff_vibrations_per_cm": [1611, 2042, 2181, 2187], "bonded_neighbours_Å": {"C73": "H122 1.40, Si89 1.91, Si88 1.91, Si61 1.94, Si85 2.18", "Si85": "H109 1.51, C83 1.87, C82 1.87, C73 2.18, F121 1.90", "F121": "H122 1.13, Si85 1.90", "H122": "F121 1.13, C73 1.40"}, "bader_charges_e": {"C73": -2.59, "Si85": 2.76, "F121": -0.8, "H122": 0.56, "sum over the atoms from the gas": -0.24}, "gap_eV": {"r²SCAN+rVV10": 2.79, "HSE06-D3(BJ)": 3.39}, "dipole_e_Å": -1.1}, {"state": "the path's end", "is": "a minimum", "energy_eV": 0.49, "lengths_Å": {"Si85–F121": 1.61, "C73–H122": 1.08, "F121–H122": 2.15, "Si85–C73": 2.92}, "stiff_vibrations_per_cm": [2206, 2211, 2237, 3231], "bonded_neighbours_Å": {"C73": "H122 1.08, Si61 1.85, Si89 1.86, Si88 1.86", "Si85": "H109 1.48, H122 1.90, F121 1.61, C83 1.87, C82 1.87", "F121": "Si85 1.61", "H122": "C73 1.08, Si85 1.90"}, "bader_charges_e": {"C73": -2.01, "Si85": 2.84, "F121": -0.86, "H122": -0.11, "sum over the atoms from the gas": -0.97}, "gap_eV": {"r²SCAN+rVV10": 2.78, "HSE06-D3(BJ)": 3.39}, "dipole_e_Å": -1.08, "other_bonds_since_the_reactants": "Si85–H122 formed"}]}, "structures": {"about": "Positions in Å of the reacting groups and the atoms that hold them, with the vacuum along +z. The minima and saddles are r²SCAN+rVV10's. The slab is periodic in its plane, so two bonded atoms may be printed a cell apart.", "the path's start": "Si61 -0.89 4.61 12.76; C73 -0.89 4.61 14.65; C82 -3.55 3.07 14.65; C83 -3.55 6.15 14.65; Si85 -2.66 4.61 15.27; Si88 0.00 3.08 15.26; Si89 0.00 6.15 15.26; H109 -2.66 4.61 16.76; F121 -0.73 4.62 19.13; H122 -0.36 4.61 18.28", "the saddle": "Si61 -0.91 4.61 12.82; C73 -0.90 4.61 14.75; C82 -3.57 3.04 14.65; C83 -3.57 6.19 14.65; Si85 -2.97 4.61 15.45; Si88 0.04 3.03 15.25; Si89 0.04 6.20 15.25; H109 -3.99 4.61 16.56; F121 -1.88 4.61 17.00; H122 -1.16 4.61 16.13", "the path's end": "Si61 -0.83 4.61 12.70; C73 -0.69 4.61 14.55; C82 -3.62 3.07 14.75; C83 -3.62 6.16 14.75; Si85 -3.34 4.61 15.78; Si88 0.03 3.06 15.26; Si89 0.03 6.17 15.26; H109 -4.44 4.61 16.77; F121 -2.14 4.61 16.85; H122 -1.75 4.61 14.73"}, "notes_on_the_results": {"doubts": ["It ends on a hexagonally stacked bilayer, which is one of this polytype's two sorts of terrace."]}, "run_times": ["search for the step's paths with the learned potential PET-MAD and D3(BJ) (122 atoms): 546 s on 16 vCPUs (AMD EPYC).", "starts for a second search with the learned potential PET-MAD and D3(BJ) (122 atoms): 236 s on 8 vCPUs (AMD EPYC).", "searches for saddles and their ends with a learned potential, and not DFT (122 atoms): 22 s on one shared H100.", "single points on a second search's paths with the learned potential PET-MAD and D3(BJ) (122 atoms): 32 s on 4 vCPUs (AMD EPYC).", "search for the lowest product with the learned potential PET-MAD and D3(BJ) (122 atoms): 359 s on 16 vCPUs (AMD EPYC).", "first guesses at the step's saddles with the learned potential PET-MAD and D3(BJ) (122 atoms): 284 s on 16 vCPUs (AMD EPYC).", "relaxations with a learned potential, and not DFT (122 atoms): 37 s on one shared H100.", "checks of the proposed structures with the learned potential PET-MAD and D3(BJ) (122 atoms): 22 s on 8 vCPUs (AMD EPYC).", "single points of a molecule or a capped cluster in HSE06-D3(BJ), ωB97M-V, r²SCAN+rVV10, in a triple-zeta basis, in PySCF, 4 runs (36 to 38 atoms): 324 to 397 s each on 16 vCPUs (AMD EPYC, Intel Xeon).", "single points of a molecule or a capped cluster in HSE06-D3(BJ), ωB97M-V, r²SCAN+rVV10, in a triple-zeta basis, in PySCF (2 atoms): 10 s on 8 vCPUs (AMD EPYC)."]}